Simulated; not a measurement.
{"formula": "Ca2ScInO5", "space_group": "Cmc2_1", "property": "elastic stiffness", "method": {"name": "r²SCAN, from the stresses under strains of about 1% with the atoms relaxed, at 0 K", "program": "dft", "known_error": "In our tests of r²SCAN on semiconductors and insulators without moments, the bulk modulus was typically 6% from the measured one (167 crystals), and the shear modulus 4%, mostly too high (57)."}, "notes": ["The constants are the independent ones, in Voigt's notation, with x along a and y in the plane of a and b.", "The first three moduli are a polycrystal's, as Hill's means of Reuss's and Voigt's bounds, and they give the sound speeds and the Debye temperature. The hydrostatic bulk modulus is a single crystal's, in the limit of zero pressure. The minimum conductivity is Cahill's estimate of what vibrations alone would carry in the same solid fully disordered, at high temperature, and isn't the crystal's.", "An elastically stable crystal can still have unstable vibrations.", "The remaining notes are on the crystal's structure and ground state.", "The gap in r²SCAN is typically 20 to 30% too narrow, by our tests."], "caution": "Some of these results are doubtful; see the notes after them.", "values": {"bulk_modulus_GPa": 82.3, "shear_modulus_GPa": 37.0, "young_modulus_GPa": 96.6, "poisson_ratio": 0.3, "elastically_stable": true, "elastic_constants_GPa": {"C11": 206, "C12": 77.3, "C13": 35.4, "C22": 273, "C23": 95.2, "C33": 68.6, "C44": 35.9, "C55": 18.6, "C66": 56.3}, "density_g_per_cm3": 4.38, "hydrostatic_bulk_modulus_GPa": 57.5, "bulk_modulus_bounds_GPa": [57.5, 107], "shear_modulus_bounds_GPa": [29.2, 44.8], "universal_anisotropy_index": 3.5, "bulk_over_shear_modulus": 2.22, "young_moduli_along_x_y_z_GPa": [182, 136, 35.0], "linear_compressibilities_along_x_y_z_per_TPa": [3.09, -3.37, 17.7], "longitudinal_sound_speed_km_per_s": 5.48, "transverse_sound_speed_km_per_s": 2.91, "mean_sound_speed_km_per_s": 3.25, "debye_temperature_K": 406, "minimum_lattice_thermal_conductivity_W_per_m_K": 1.1}, "structure": {"cell": {"a": 3.357, "b": 13.071, "c": 11.051}, "sites": [["Ca", "4a", 0, 0.0868, 0], ["Ca", "4a", 0, 0.1494, 0.4036], ["Sc", "4a", 0, 0.4632, 0.2192], ["In", "4a", 0, 0.2352, 0.6558], ["O", "4a", 0, 0.0686, 0.6255], ["O", "4a", 0, 0.2647, 0.0158], ["O", "4a", 0, 0.2973, 0.2769], ["O", "4a", 0, 0.3941, 0.6491], ["O", "4a", 0, 0.4888, 0.8898]], "relaxed_in": "r²SCAN", "starting_structure": "a calculated one from the Alexandria database"}, "ground_state": {"method": "r²SCAN", "program": "dft", "energy_above_hull_meV_per_atom": 105, "magnetic_order": "none"}, "notes_on_the_results": {"notes": ["The crystal is so anisotropic that its polycrystal's moduli are only a rough guide."]}, "run_times": {"this_property": ["r²SCAN relaxation in a fixed cell for the elastic constants, 7 runs (18 atoms, 96 k-points): from 12 s (3 steps) to 31 s (5 steps) on 16 vCPUs (AMD EPYC), summing to 2.7 min."]}}